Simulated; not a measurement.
{"formula": "Mn2Rh6B", "space_group": "Fm-3m", "property": "relaxed structure and formation energy", "method": {"name": "r²SCAN", "program": "dft", "known_error": "On magnetic metals in our tests, it missed measured formation enthalpies by 0.08 eV per atom and volumes by 2% on average. Its competing phases and elements may have used any of our builds. Put on one zero, their energies agreed within 0.13 meV per atom in nine of ten, but about one magnetic run in fifty ended in another state."}, "notes": ["A learned potential took the relaxation's first steps, and DFT finished it. No distortion of lower symmetry was looked for, except any that an order of spins or orbitals brings, so the crystal may be unstable against one.", "The hull is built from a list of measured and predicted phases of these elements, in the same method. Most of those were relaxed by a learned potential and then loosely by DFT, which in a few left the potential's cell as it was.", "In our tests the cohesive energies of 22 transition metals missed by 0.4 eV per atom on average, and a compound carries its elements' errors in proportion.", "The states at the Fermi level are averaged over about 0.1 eV.", "Our list of phases has no other structure of this formula, so none was compared.", "r²SCAN can give a metal moments that are too large, or that the real one lacks, and can choose the wrong order."], "caution": "Some of these results are doubtful; see the notes after them.", "structure": {"cell": {"a": 7.839}, "sites": [["Mn", "8c", 0.25, 0.25, 0.25], ["Rh", "24e", 0.2594, 0, 0], ["B", "4a", 0, 0, 0]], "relaxed_in": "r²SCAN", "before_relaxation": {"source": "a calculated one from the Open Quantum Materials Database", "space_group": "Fm-3m", "cell": {"a": 7.873}, "sites": [["Mn", "8c", 0.25, 0.25, 0.25], ["Rh", "24e", 0.2591, 0, 0], ["B", "4a", 0, 0, 0]]}}, "values": {"formation_energy_eV_per_atom": -0.316, "energy_above_hull_meV_per_atom": 13, "cohesive_energy_eV_per_atom": 5.35, "band_gap_eV": 0.0, "states_at_fermi_level_per_eV_per_atom": 0.72, "unenhanced_sommerfeld_coefficient_mJ_per_K2_per_mol_of_atoms": 1.69, "density_g_per_cm3": 10.18, "volume_Å3_per_atom": 13.38, "magnetic_order": "antiferromagnetic", "kind_of_order_is_decided_in_this_method": true, "net_moment_μB_per_formula_unit": 0.0, "dimensions_of_bonding": 3, "is_polar": false, "nearest_neighbours_Å": {"Rh–B": 2.03, "Mn–Rh": 2.77}, "neighbours": {"Mn": "12 Rh at 2.77 Å [cuboctahedron]", "Rh": "1 B at 2.03 Å, 8 Rh (4 at 2.67 and 4 at 2.88 Å) and 4 Mn at 2.77 Å", "B": "6 Rh at 2.03 Å [BRh₆ octahedron]"}, "shortest_distances_of_other_pairs_Å": {"Mn–Mn": 3.92}, "lowest_mixture_of_other_formulas": [{"formula": "Mn3Rh5B2", "space_group": "P4/mbm", "share_of_atoms": 0.556, "formation_energy_eV_per_atom": -0.489, "structure_is_by_analogy": true}, {"formula": "MnRh7", "space_group": "Fm-3m", "share_of_atoms": 0.444, "formation_energy_eV_per_atom": -0.129, "structure_is_by_analogy": true}], "energy_above_that_mixture_meV_per_atom": 13}, "notes_on_the_results": {"notes": ["The formation energy is relative to antiferromagnetic δ-Mn (lower in r²SCAN than its usual form), fcc Rh and α-rhombohedral B.", "The relaxed crystal is itself among the listed phases, one from OQMD.", "In its magnetic order, a distortion strains the crystal by up to 0.5%, which is averaged out in the structure that is given."]}, "run_times": {"relaxation_and_ground_state": ["The learned potential PET-OMat, first guess at the structure, which DFT may not use (9 atoms): 16 s on 4 vCPUs (Intel Xeon).", "r²SCAN single point, 7 runs (9 atoms, spin-polarised): from 6 s (7×7×7 k-mesh, light settings) to 19 s (1,024 k-points) on 4 vCPUs (AMD EPYC), summing to 77 s.", "r²SCAN single point, 6 runs (18 atoms, spin-polarised): from 9 s (216 k-points, light settings) to 25 s (512 k-points) on 16 vCPUs (AMD EPYC), summing to 85 s.", "r²SCAN relaxation, 2 runs (spin-polarised): 8 s (9 atoms, 7×7×7 k-mesh, 6 steps) and 20 s (18 atoms, 150 k-points, 5 steps) on 16 vCPUs (AMD EPYC).", "r²SCAN single point with band energies (18 atoms, 512 k-points, bands at 100 k-points, spin-polarised): 42 s on 16 vCPUs (AMD EPYC).", "Together these used 48 vCPU-minutes."]}}